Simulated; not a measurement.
{"formula": "Os3Be17", "space_group": "Im-3", "property": "Bader charges", "method": {"name": "r²SCAN, with Bader's analysis of the density", "program": "our DFT code", "known_error": "In our tests on over 100 crystals, our DFT code's and VASP's mean charges of an element differed by 0.01 e in the median, and by about 0.3 e at most, in perchlorates, where our DFT code's match a calculation with all the electrons."}, "notes": ["Sites are numbered by element in the order of the structure's list, and are given only where an element's atoms differ by 0.05 e or more.", "A Bader charge is not an oxidation state: in a salt it's usually smaller, and in an alloy it also counts how the atoms share the space.", "Our own script averages the atoms' charges, and gives any maximum of the density on a bond between two like atoms of a non-metal or metalloid to those atoms.", "Electrons between the atoms, as in an electride, count as an atom's unless the density has a maximum there.", "The values leave out spin–orbit coupling."], "values": {"mean_charges_e": {"Os": -7.81, "Be": 1.46}, "charges_of_unlike_sites_e": {"Be1": 1.4, "Be2": 1.05, "Be3": 1.54, "Be4": 1.54, "Be5": 1.45, "Be6": 1.52}, "mean_basin_volumes_Å3": {"Os": 44.7, "Be": 2.5}, "electrons_outside_the_atoms_per_formula_unit": 1.46}, "structure": {"cell": {"a": 11.313}, "sites": [["Os", "24g", 0, 0.1881, 0.3012], ["Be", "12d", 0.4031, 0, 0], ["Be", "12e", 0.1976, 0, 0.5], ["Be", "16f", 0.1633, 0.1633, 0.1633], ["Be", "24g", 0, 0.2343, 0.0933], ["Be", "24g", 0, 0.4042, 0.3507], ["Be", "48h", 0.1144, 0.3409, 0.2016]], "relaxed_in": "r²SCAN", "starting_structure": "a calculated one from the Materials Project"}, "ground_state": {"method": "r²SCAN", "program": "our DFT code", "energy_above_hull_meV_per_atom": 0, "magnetic_order": "none"}, "notes_on_the_results": {"notes": ["The density has maxima away from the nuclei, whose 1.46 electrons per formula unit belong to no atom.", "The basins leave out 3% of the cell, where the density is under 0.001 electrons per bohr³ or belongs to no atom."]}, "run_times": {"this_property": ["Our DFT code, r²SCAN single point with Bader charges (80 atoms, 5×5×5 k-mesh): 2.2 min on 16 vCPUs (AMD EPYC)."]}}